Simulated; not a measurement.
{"formula": "Ca2(O2)Br2", "space_group": "C2/m", "property": "relaxed structure and formation energy", "method": {"name": "r²SCAN+rVV10", "program": "dft", "known_error": "On layered crystals in our tests, it missed measured formation enthalpies by 0.08 eV per atom and volumes by 1.9% on average. Its competing phases and elements may have used any of our builds. Put on one zero, their energies agreed within 0.13 meV per atom in nine of ten, but about one magnetic run in fifty ended in another state."}, "notes": ["A learned potential took the relaxation's first steps, and DFT finished it. No distortion of lower symmetry was looked for, except any that an order of spins or orbitals brings, so the crystal may be unstable against one.", "The hull is built from a list of measured and predicted phases of these elements, in the same method. Most of those were relaxed by a learned potential and then loosely by DFT, which in a few left the potential's cell as it was.", "The formation energy is relative to fcc Ca, O₂ molecules and solid Br₂.", "Our list of phases has no other structure of this formula, so none was compared.", "The gap in r²SCAN+rVV10 is typically 20 to 30% too narrow, by our tests."], "structure": {"cell": {"a": 6.297, "b": 4.429, "c": 9.214, "beta": 93.32}, "sites": [["Ca", "4i", 0.2044, 0, 0.847], ["O", "4g", 0, 0.3312, 0], ["Br", "4i", 0.1941, 0, 0.3289]], "relaxed_in": "r²SCAN+rVV10", "before_relaxation": {"source": "a calculated one from the Alexandria database", "space_group": "C2/m", "cell": {"a": 6.429, "b": 4.46, "c": 10.031, "beta": 94.04}, "sites": [["Ca", "4i", 0.2041, 0, 0.8566], ["O", "4g", 0, 0.3303, 0], ["Br", "4i", 0.1922, 0, 0.307]]}}, "values": {"formation_energy_eV_per_atom": -2.236, "energy_above_hull_meV_per_atom": 33, "cohesive_energy_eV_per_atom": 4.42, "band_gap_eV": 3.34, "gap_is_direct": false, "least_direct_gap_eV": 3.48, "density_g_per_cm3": 3.52, "volume_Å3_per_atom": 21.38, "magnetic_order": "none", "dimensions_of_bonding": 2, "is_polar": false, "nearest_neighbours_Å": {"O–O": 1.5, "Ca–O": 2.39, "Ca–Br": 2.84}, "neighbours": {"Ca": "4 O (2 at 2.39 and 2 at 2.45 Å) and 3 Br (2 at 2.84 and 1 at 2.91 Å)", "O": "1 O at 1.50 Å and 4 Ca (2 at 2.39 and 2 at 2.45 Å)", "Br": "3 Ca (2 at 2.84 and 1 at 2.91 Å)"}, "shortest_distances_of_other_pairs_Å": {"Ca–Ca": 3.61}, "lowest_mixture_of_other_formulas": [{"formula": "Ca4OBr6", "space_group": "P6_3mc", "share_of_atoms": 0.611, "formation_energy_eV_per_atom": -2.491, "structure_is_by_analogy": true}, {"formula": "CaO2", "space_group": "C2/c", "share_of_atoms": 0.333, "formation_energy_eV_per_atom": -2.227, "structure_is_from": "OQMD"}, {"formula": "O2", "space_group": "C2/m", "share_of_atoms": 0.056, "formation_energy_eV_per_atom": -0.068, "structure_is_from": "the Materials Project"}], "energy_above_that_mixture_meV_per_atom": 33}, "notes_on_the_results": {"notes": ["Through its 4 O and 3 Br, Ca shares edges with 8 Ca, and corners with 2 Ca.", "The strongest bonds, judged by their lengths, form layers, and the shortest contact between those is Br–Br at 3.88 Å.", "No moments survive from a start with parallel spins.", "The band gap is indirect, from Γ to a point near k = (0, 0.52, 0.5). The least direct gap lies at a point near k = (0, 0.52, 0.5). Here k is in the reciprocal axes of the conventional cell."]}, "run_times": {"relaxation_and_ground_state": ["The learned potential PET-MAD, first guess at the structure, which DFT may not use (6 atoms): 15 s on 4 vCPUs (Intel Xeon).", "r²SCAN+rVV10 single point (6 atoms, 72 k-points, spin-polarised): 8 s on 4 vCPUs (Intel Xeon).", "r²SCAN+rVV10 relaxation (6 atoms, 72 k-points, 7 steps): 12 s on 4 vCPUs (Intel Xeon).", "r²SCAN+rVV10 relaxation (6 atoms, 288 k-points, 2 steps): 4 s on 16 vCPUs (AMD EPYC).", "r²SCAN+rVV10 single point with band energies, 2 runs (6 atoms, 72 k-points): 9 s (bands at 14 k-points) and 20 s (bands at 165 k-points) on 4 vCPUs (Intel Xeon).", "Together these used 5.3 vCPU-minutes."]}}